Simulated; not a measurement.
{"material": "amorphous SiO₂/largely crystalline HfO₂ with an oxide layer of 75% Al and 25% Ac", "family": "dipole layers between amorphous silica and largely crystalline hafnia", "design": {"dopant": "Ac", "codopant": "Al", "share": 75}, "added_cations_1e14_per_cm2": {"Ac": 1.81, "Al": 5.44}, "method": "Learned potentials made this structure. NEP89 quenched the two films, and PET-MAD relaxed them, and then, with every mass set to 25 u, melted the middle of the stack at 5000 K, held it at 3200 K for 4.5 ps, cooled it to 1400 K in 9 ps and then to 100 K, and relaxed it. r²SCAN at 500 eV (PAW, Γ point, dipole correction) then relaxed it for up to 12 steps, towards 0.12 eV/Å. Atoms tagged 0 stayed where the potentials put them, and those tagged 2 moved as one body. The undoped stacks' and crystalline oxides' values were calculated beforehand in the DFT code, with the same PAW files. A threshold shift is the vacuum step of a blank, which is the same stack with a layer of HfO₂, less this stack's.", "check_against_measurements": "This method missed its check: for six elements, differences between mean shifts were 0.32 V off, where 0.25 was allowed and predicting no change gives 0.44. That supports a large change's direction, and not its size. The other quantities are unchecked. No measured shift was compared for Ac. Measured with Al alone, in other stacks: +40 mV for each 10¹⁴/cm² (Suarez-Segovia et al., IEEE Electron Device Letters), and +0.12 V for 0.56 nm of its oxide (Zheng et al., IEEE Transactions on Electron Devices, 2022).", "limits": "There is no silicon channel, gate metal or fixed charge, and the layer was put at the interface by hand. The potentials have no explicit long-range electrostatics. PET-MAD's energies favour large dipoles more than r²SCAN's do, so it probably exaggerates differences between layers. The slab's free faces can set its gap. The melt's height is fixed by an assumed volume for each oxide, which the added thickness mostly repeats.", "note": "This is one small glass. Its step scatters from glass to glass by 0.6 to 1.2 V, depending on the layer, so only the mean of many is a prediction. A state's shares are as the DFT code divides it among the atoms, and another division would give other shares.", "zero_of_the_shifts": "The blank only adds HfO₂ to HfO₂, which should shift nothing, yet its vacuum step lies 0.26 ± 0.05 V from that of the stack with no layer, for an unknown cause. So the zero of these shifts is unsure by about that much, and those from the blank were mostly more negative than the measured ones. This layer's mean shift is negative from the blank and positive from the stack with no layer, so the calculation doesn't show which way it moves a threshold.", "threshold_shift_of_all_cells_V": {"mean": -0.082, "standard_error": 0.082, "cells": 128, "mean_from_the_stack_with_no_layer": 0.183}, "r2SCAN": {"vacuum_step_hafnia_less_silica_eV": -1.747, "slab_gap_eV": 3.82, "highest_filled_state_shares": {"Si": 0.0, "O": 0.95, "Hf": 0.02, "Al": 0.02, "Ac": 0.01}, "lowest_empty_state_shares": {"Si": 0.0, "O": 0.41, "Hf": 0.58, "Al": 0.0, "Ac": 0.01}, "threshold_shift_V": 0.239, "largest_force_left_eV_per_angstrom": 0.118, "dopants": {"Ac": {"effective_coordination_number": 6.68, "oxygen_bond_angstrom": 2.554, "share_of_its_oxygens_on_Si": 0.42, "share_of_its_oxygens_on_Hf": 0.5}, "Al": {"effective_coordination_number": 4.29, "oxygen_bond_angstrom": 1.799, "share_of_its_oxygens_on_Si": 0.5, "share_of_its_oxygens_on_Hf": 0.55}}, "Si_O_Si_bridges": 41, "oxygens_on_one_Si": 15, "O_O_bonds": 0}, "structure_from_the_learned_potentials": {"cell_angstrom": [10.5, 10.5, 29.0], "elements": "Si O O O O O O Si O Si O O Si O Si Si O O O O O O O Si O Si Si Si O Si O O Si O Si O O O Si Si O O O O O O Si Si O O O O O O Si Si O O O O O Si Si O O O O Si O Si O Si O Hf Hf O Hf Hf Hf O O Hf Hf O O Hf Hf O Hf O O O O O O O Hf O Hf Hf O O O Hf O O O O O O Hf O O Hf O O O Hf O O O Hf O O O Hf O Hf O O O O O O O Hf Hf O Hf Hf O O O O O O O O O Al O O Al Ac O Al O O Al Al O Al Ac O", "tags": "00010101010100010110011010101001110000010110100111100011001011001011111012222121222122121121212221111221221122111111122222211221112121211221211111111111111111111111", "positions_angstrom": [[4.192, 7.309, 6.374], [10.113, 2.678, 7.05], [5.676, 0.878, 5.252], [4.454, 4.845, 12.375], [7.445, 2.252, 6.757], [4.27, 7.401, 12.746], [2.158, 2.069, 6.528], [5.581, 8.047, 12.047], [2.629, 6.923, 6.146], [0.97, 2.075, 12.469], [1.363, 6.406, 8.474], [2.663, 5.934, 10.752], [7.486, 5.762, 8.708], [6.693, 7.176, 8.595], [5.198, 10.013, 6.071], [8.588, 0.254, 9.922], [8.448, 8.192, 6.507], [7.734, 5.364, 10.265], [8.819, 7.685, 10.927], [10.499, 6.681, 6.107], [5.989, 3.708, 5.384], [3.621, 3.409, 10.342], [0.94, 7.931, 10.554], [3.377, 1.341, 7.324], [10.218, 8.779, 12.756], [1.363, 6.176, 6.847], [6.379, 4.196, 16.422], [5.959, 2.256, 6.134], [6.081, 9.283, 12.965], [1.162, 3.162, 7.21], [6.44, 9.789, 7.092], [9.089, 5.582, 12.609], [1.298, 6.433, 10.059], [9.996, 10.148, 10.524], [8.837, 1.728, 7.354], [5.156, 6.067, 6.014], [8.263, 9.516, 8.91], [6.666, 4.734, 7.754], [5.213, 7.354, 9.212], [0.169, 5.202, 12.306], [4.788, 8.552, 5.468], [6.339, 1.87, 13.209], [4.942, 5.832, 9.846], [4.737, 2.256, 7.234], [7.584, 0.408, 11.155], [1.644, 3.34, 8.766], [6.424, 5.077, 6.16], [9.741, 0.663, 14.324], [9.431, 1.708, 15.546], [2.632, 6.649, 17.92], [0.59, 3.678, 12.725], [8.926, 6.031, 8.025], [8.643, 1.626, 8.962], [3.774, 10.405, 6.74], [5.725, 2.601, 14.466], [8.124, 6.348, 11.506], [4.245, 7.67, 7.971], [7.83, 5.786, 5.659], [5.265, 8.381, 10.482], [1.404, 4.589, 6.523], [1.27, 6.076, 13.12], [10.123, 8.671, 11.184], [8.938, 6.659, 6.514], [8.978, 0.225, 6.742], [10.115, 1.292, 12.88], [2.813, 1.052, 8.821], [0.213, 5.397, 10.694], [2.459, 2.388, 9.774], [1.49, 1.876, 10.961], [3.966, 4.954, 10.837], [6.681, 6.785, 12.226], [8.029, 9.513, 7.3], [5.861, 6.988, 14.932], [9.517, 1.578, 23.322], [4.269, 9.411, 22.22], [0.77, 7.972, 23.745], [6.018, 1.576, 23.322], [2.388, 5.625, 19.673], [9.517, 6.827, 23.32], [4.234, 9.748, 20.112], [2.519, 8.294, 21.928], [7.767, 9.414, 22.224], [2.518, 6.824, 23.318], [7.595, 1.687, 19.989], [0.764, 5.531, 23.687], [0.768, 4.16, 22.219], [9.625, 5.573, 19.605], [7.763, 5.534, 23.694], [2.499, 0.408, 19.51], [0.323, 4.19, 16.006], [7.769, 2.726, 23.748], [3.502, 6.003, 14.766], [6.018, 3.046, 21.932], [8.69, 1.525, 17.866], [7.769, 7.975, 23.748], [4.267, 7.972, 23.746], [7.766, 4.164, 22.222], [4.415, 8.664, 16.159], [7.473, 0.515, 16.238], [4.266, 6.768, 16.656], [6.438, 10.416, 17.996], [2.518, 3.044, 21.927], [4.266, 2.723, 23.746], [0.018, 2.447, 17.168], [7.763, 0.285, 23.696], [9.506, 0.325, 21.737], [8.222, 0.07, 14.157], [6.627, 2.542, 15.936], [0.77, 2.722, 23.746], [2.513, 0.32, 21.736], [0.747, 8.327, 18.495], [9.434, 3.987, 18.237], [1.809, 1.988, 16.51], [9.56, 5.689, 16.212], [0.89, 4.388, 20.008], [0.709, 9.637, 20.104], [4.913, 4.85, 16.768], [0.768, 9.41, 22.22], [9.516, 8.299, 21.932], [6.013, 0.324, 21.736], [0.764, 0.282, 23.689], [4.268, 4.162, 22.219], [2.514, 5.57, 21.735], [4.05, 1.633, 19.215], [4.28, 4.878, 19.959], [6.018, 6.824, 23.321], [6.012, 5.573, 21.734], [6.176, 5.468, 19.449], [7.861, 4.362, 20.155], [0.86, 6.973, 19.978], [4.268, 0.281, 23.692], [7.472, 8.856, 16.335], [6.019, 8.297, 21.933], [2.157, 9.679, 17.931], [9.505, 5.574, 21.735], [5.726, 0.664, 19.703], [9.347, 0.376, 19.58], [9.517, 3.048, 21.932], [2.518, 1.575, 23.319], [7.371, 8.481, 18.355], [4.267, 5.53, 23.691], [0.575, 1.459, 19.001], [7.906, 6.763, 19.403], [5.707, 7.086, 18.238], [0.261, 10.117, 15.016], [2.081, 1.714, 13.547], [9.423, 9.261, 18.248], [2.122, 8.467, 14.283], [10.117, 7.202, 15.189], [0.362, 8.489, 14.307], [5.846, 0.055, 15.249], [5.887, 4.266, 14.519], [5.987, 8.733, 15.237], [2.426, 3.755, 14.85], [10.103, 6.618, 17.875], [8.008, 3.012, 18.871], [4.241, 2.238, 14.918], [7.673, 5.15, 16.203], [2.71, 7.042, 13.531], [7.031, 0.32, 12.792], [7.659, 9.552, 20.093], [5.186, 5.799, 13.759], [3.009, 0.075, 15.469], [6.614, 3.855, 18.125]]}, "structure_after_r2SCAN": {"cell_angstrom": [10.5, 10.5, 29.0], "elements": "Si O O O O O O Si O Si O O Si O Si Si O O O O O O O Si O Si Si Si O Si O O Si O Si O O O Si Si O O O O O O Si Si O O O O O O Si Si O O O O O Si Si O O O O Si O Si O Si O Hf Hf O Hf Hf Hf O O Hf Hf O O Hf Hf O Hf O O O O O O O Hf O Hf Hf O O O Hf O O O O O O Hf O O Hf O O O Hf O O O Hf O O O Hf O Hf O O O O O O O Hf Hf O Hf Hf O O O O O O O O O Al O O Al Ac O Al O O Al Al O Al Ac O", "tags": "00010101010100010110011010101001110000010110100111100011001011001011111012222121222122121121212221111221221122111111122222211221112121211221211111111111111111111111", "positions_angstrom": [[4.192, 7.309, 6.374], [10.113, 2.678, 7.05], [5.676, 0.878, 5.252], [4.406, 4.882, 12.363], [7.445, 2.252, 6.757], [4.241, 7.452, 12.643], [2.158, 2.069, 6.528], [5.57, 8.114, 11.994], [2.629, 6.923, 6.146], [0.9, 2.13, 12.41], [1.363, 6.406, 8.474], [2.636, 5.914, 10.728], [7.486, 5.762, 8.708], [6.693, 7.176, 8.595], [5.198, 10.013, 6.071], [8.584, 0.264, 9.905], [8.448, 8.192, 6.507], [7.719, 5.372, 10.266], [8.821, 7.706, 10.868], [10.499, 6.681, 6.107], [5.989, 3.708, 5.384], [3.637, 3.406, 10.322], [0.948, 7.948, 10.554], [3.377, 1.341, 7.324], [10.148, 8.879, 12.69], [1.363, 6.176, 6.847], [6.312, 4.354, 16.268], [5.959, 2.256, 6.134], [6.045, 9.351, 12.929], [1.162, 3.162, 7.21], [6.44, 9.789, 7.092], [9.054, 5.636, 12.594], [1.282, 6.447, 10.049], [10.016, 10.176, 10.448], [8.837, 1.728, 7.354], [5.156, 6.067, 6.014], [8.263, 9.516, 8.91], [6.666, 4.734, 7.754], [5.213, 7.354, 9.212], [0.121, 5.25, 12.262], [4.788, 8.552, 5.468], [6.363, 2.02, 13.086], [4.93, 5.846, 9.844], [4.737, 2.256, 7.234], [7.568, 0.4, 11.124], [1.644, 3.34, 8.766], [6.424, 5.077, 6.16], [9.691, 0.769, 14.223], [9.397, 1.854, 15.405], [2.522, 6.864, 17.768], [0.531, 3.728, 12.662], [8.926, 6.031, 8.025], [8.643, 1.626, 8.962], [3.774, 10.405, 6.74], [5.689, 2.726, 14.33], [8.104, 6.394, 11.476], [4.245, 7.67, 7.971], [7.83, 5.786, 5.659], [5.268, 8.435, 10.43], [1.404, 4.589, 6.523], [1.241, 6.116, 13.054], [10.114, 8.707, 11.126], [8.938, 6.659, 6.514], [8.978, 0.225, 6.742], [10.027, 1.356, 12.755], [2.813, 1.052, 8.821], [0.167, 5.432, 10.652], [2.467, 2.391, 9.763], [1.484, 1.898, 10.936], [3.951, 4.957, 10.817], [6.665, 6.858, 12.175], [8.029, 9.513, 7.3], [5.81, 7.13, 14.83], [9.411, 1.808, 23.16], [4.163, 9.642, 22.059], [0.665, 8.203, 23.583], [5.912, 1.806, 23.16], [2.278, 5.829, 19.515], [9.411, 7.058, 23.159], [4.141, 9.952, 19.959], [2.413, 8.525, 21.766], [7.661, 9.644, 22.062], [2.413, 7.054, 23.156], [7.501, 1.882, 19.848], [0.659, 5.762, 23.525], [0.662, 4.391, 22.057], [9.512, 5.768, 19.448], [7.657, 5.764, 23.532], [2.395, 0.62, 19.332], [0.262, 4.362, 15.887], [7.663, 2.957, 23.586], [3.449, 6.16, 14.678], [5.913, 3.277, 21.77], [8.612, 1.718, 17.728], [7.664, 8.206, 23.586], [4.162, 8.203, 23.585], [7.661, 4.394, 22.06], [4.379, 8.837, 15.999], [7.408, 0.67, 16.112], [4.192, 6.973, 16.532], [6.367, 10.593, 17.846], [2.412, 3.274, 21.765], [4.16, 2.954, 23.584], [-0.046, 2.635, 17.025], [7.657, 0.515, 23.534], [9.4, 0.555, 21.575], [8.182, 0.16, 14.083], [6.567, 2.678, 15.812], [0.665, 2.953, 23.584], [2.408, 0.55, 21.574], [0.656, 8.516, 18.347], [9.357, 4.172, 18.113], [1.765, 2.186, 16.466], [9.498, 5.85, 16.083], [0.796, 4.59, 19.86], [0.627, 9.829, 19.95], [4.875, 5.059, 16.676], [0.663, 9.641, 22.058], [9.411, 8.529, 21.771], [5.908, 0.554, 21.574], [0.659, 0.512, 23.527], [4.162, 4.392, 22.057], [2.409, 5.8, 21.573], [3.969, 1.81, 19.016], [4.171, 5.065, 19.821], [5.912, 7.055, 23.159], [5.906, 5.803, 21.573], [6.056, 5.629, 19.249], [7.75, 4.555, 19.998], [0.752, 7.169, 19.838], [4.163, 0.512, 23.53], [7.39, 9.0, 16.206], [5.913, 8.528, 21.771], [2.07, 9.872, 17.784], [9.4, 5.804, 21.574], [5.636, 0.855, 19.533], [9.251, 0.569, 19.421], [9.412, 3.279, 21.771], [2.412, 1.805, 23.157], [7.28, 8.647, 18.211], [4.162, 5.761, 23.529], [0.47, 1.656, 18.896], [7.794, 6.932, 19.249], [5.601, 7.293, 18.12], [0.21, 10.24, 14.936], [1.96, 1.773, 13.529], [9.329, 9.456, 18.106], [2.08, 8.591, 14.124], [10.098, 7.349, 15.086], [0.335, 8.628, 14.215], [5.809, 0.223, 15.09], [5.83, 4.4, 14.45], [5.935, 8.888, 15.066], [2.392, 3.914, 14.721], [9.984, 6.817, 17.74], [7.932, 3.196, 18.728], [4.199, 2.356, 14.722], [7.625, 5.289, 16.069], [2.655, 7.144, 13.42], [6.981, 0.416, 12.746], [7.547, 9.746, 19.942], [5.124, 5.929, 13.69], [2.935, 0.242, 15.344], [6.538, 3.996, 17.968]]}, "run_times": ["melt and quench of 2 cells with the learned potential PET-MAD, 64 runs (164 atoms): 2,962 to 7,570 s each on 4 vCPUs (AMD EPYC).", "r²SCAN relaxation, 128 runs (164 atoms): 256 to 1,338 s each on 16 vCPUs (AMD EPYC, Intel Xeon).", "HSE06 single point, 4 runs (164 atoms): 573 to 1,251 s each on 16 vCPUs (AMD EPYC, Intel Xeon)."]}